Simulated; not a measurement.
{"formula": "EuMnOSe", "space_group": "Cmc2_1", "property": "effective masses", "method": {"name": "r²SCAN without spin–orbit coupling or phonons, as the bare bands' conductivity masses, averaged over each edge's carriers at 300 K", "program": "The DFT code and BoltzTraP2 26.3.1", "known_error": "We have no test on magnets or on bands as narrow as its holes', whose masses depend strongly on the functional, and whose real carriers often hop as small polarons."}, "notes": ["A carrier's mass is the harmonic mean over directions.", "The distance to the next band is the least at one k-point, among the states within 0.1 eV of the edge.", "The masses are averaged over magnetic domains.", "Spin–orbit coupling on its heavy atoms can change the masses markedly.", "The moments are held in their order, which a real crystal may have lost at 300 K. Another order, even of nearly the same energy, can halve or double a heavy mass.", "Values are capped at 50 mₑ. A heavier mass is only rough, and the interpolation's noise can make it far too light.", "r²SCAN puts europium's filled 4f states too high, so the holes here may be theirs where a real crystal's aren't.", "The remaining notes are on the crystal's structure and ground state.", "r²SCAN can make the volume of a compound of divalent Eu 5% too small.", "r²SCAN puts europium's filled 4f states too high, so the real gap may be much wider than r²SCAN's.", "r²SCAN can choose the wrong magnetic order, or give one to a crystal that really has none."], "caution": "Some of these results are doubtful; see the notes after them.", "structure": {"cell": {"a": 4.029, "b": 13.593, "c": 6.107}, "sites": [["Eu", "4a", 0, 0.159, 0], ["Mn", "4a", 0, 0.4462, 0.1086], ["O", "4a", 0, 0.4332, 0.4333], ["Se", "4a", 0, 0.1618, 0.4971]], "relaxed_in": "r²SCAN", "starting_structure": "a calculated one from the Open Quantum Materials Database"}, "values": {"electron_mass_mₑ": 1.2, "electron_masses_by_direction_mₑ": {"along c": 0.73, "along a": 1.4, "along b": 2.0}, "electron_density_of_states_mass_mₑ": 2.8, "effective_density_of_conduction_states_at_300_K_per_cm3": 1.2e+20, "distance_to_the_next_conduction_band_of_its_spin_eV": 0.01, "hole_mass_mₑ": 39, "hole_masses_by_direction_mₑ": {"along c": 19, "along b": "over 50", "along a": "over 50"}, "hole_density_of_states_mass_mₑ": 25, "effective_density_of_valence_states_at_300_K_per_cm3": 3.2e+21, "distance_to_the_next_valence_band_of_its_spin_eV": 0.0}, "ground_state": {"method": "r²SCAN", "program": "dft", "energy_above_hull_meV_per_atom": 16, "magnetic_order": "antiferromagnetic"}, "notes_on_the_results": {"notes": ["Holes: 18.9 mₑ along c, 57 along b and 180 along a, with a harmonic mean of 39.5. Their density-of-states mass, with all bands and valleys, is 25.3 mₑ. At the edge's own wavevector, the next band of its spin lies 0.02 eV lower. Among the states within 0.1 eV of the edge, that vertical distance falls to zero.", "The gap of these bands, 0.51 eV, is well under HSE06's, 1.86, so their edges may be other states than the real ones, or have other shapes.", "The real crystal may be a metal, without these band edges.", "The magnetic cell is twice as large as the crystal's primitive cell. That folds the bands, so the next band can be the same one, brought from another wavevector.", "The remaining notes are on the crystal's structure and ground state.", "In its magnetic order, a distortion shifts atoms by up to 0.01 Å, which is averaged out in the structure that is given."]}, "run_times": {"this_property": ["r²SCAN single point with band energies, 7 runs (16 atoms, 120 k-points, spin-polarised): from 16 s (bands at 1 k-point) to 3.3 min (bands at 320 k-points) on 16 vCPUs, summing to 13 min.", "BoltzTraP2, band interpolation and Boltzmann transport (16 atoms, 36 bands, 689 irreducible k-points): 34 s on 4 vCPUs (AMD EPYC).", "Together these used 3.5 vCPU-hours."]}}